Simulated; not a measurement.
{"formula": "CaSn4Se5", "space_group": "Immm", "property": "barrier to an ion's migration", "of": {"ion": "Se", "charge": -2, "mechanism": "interstitial", "path": "the easiest"}, "method": {"name": "a search for hops in the learned potential PET-MAD, which gave no path to be calculated in r²SCAN+rVV10", "program": "UPET 0.3.1 and ASE 3.30", "known_error": "For insulators' own interstitials we have compared only four barriers with measurements, and plain r²SCAN was 0.2 to 0.4 eV too low for F in three fluorites, and 0.06 for Ag in AgBr."}, "notes": ["Within one search, any second potential only recalculates the energies, with no atom moved, and its figures aren't given here.", "The values leave out spin–orbit coupling.", "The remaining notes are on the crystal's structure and ground state.", "The ground state's two gaps alone don't show whether spin–orbit coupling has inverted the bands."], "caution": "The crystal's structure or ground state is in some doubt; see the notes after the results.", "structure": {"cell": {"a": 4.233, "b": 5.978, "c": 21.229}, "sites": [["Ca", "2a", 0, 0, 0], ["Sn", "4i", 0, 0, 0.2007], ["Sn", "4i", 0, 0, 0.4007], ["Se", "2d", 0.5, 0, 0.5], ["Se", "4j", 0.5, 0, 0.0977], ["Se", "4j", 0.5, 0, 0.2997]], "relaxed_in": "r²SCAN+rVV10", "starting_structure": "a calculated one from the Alexandria database"}, "values": {"barrier_eV": null}, "ground_state": {"method": "r²SCAN+rVV10", "program": "dft", "energy_above_hull_meV_per_atom": 51, "magnetic_order": "none"}, "notes_on_the_results": {"notes": ["No barrier is given, since in the learned potential PET-MAD the atoms round the interstitial rearrange too far for it to be followed from site to site, which can be a sign that the crystal itself is unstable. That rests on structures that the potential relaxed and DFT didn't.", "The remaining notes are on the crystal's structure and ground state.", "In r²SCAN+rVV10, a gap as narrow as this crystal's is often half the real one, or less."]}, "run_times": {"this_property": ["The learned potential PET-MAD, relaxations and nudged elastic bands for an interstitial's hops, unfinished (81 atoms): 65 min on 16 vCPUs (AMD EPYC)."]}}